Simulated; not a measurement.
{"formula": "Tl3Y2NpS6", "space_group": "C2/m", "property": "Mössbauer parameters", "of": {"nucleus": "237Np"}, "method": {"name": "r²SCAN+rVV10", "program": "dft", "known_error": "In our tests its isomer shifts missed 6 measured ones by 6 mm/s on average, of a range of 92."}, "notes": ["The parameters are for atoms at rest. They are calculated with harder PAW data than usual. Velocities are for the γ ray of 59.54 keV. The coupling is eQVzz, for the ground level's tabulated quadrupole moment Q of +3886 mb (Stone, IAEA, INDC(NDS)-0833, 2021).", "The isomer shift is against NpAl₂, from the density at the nucleus by a straight line that is fitted to the measured shifts of 6 sites. So few sites, of which only one is in a metal, make the known error itself unsure. The one of Np(VI) was missed by 16 mm/s when it was left out of the fit. We haven't compared this nucleus's calculated couplings with measured ones.", "Spin–orbit coupling is left out, which can move the gradients at and beside Tl and Np. In our tests it moved some heavy elements' by next to nothing, and Bi's in Bi₂Se₃ by over half.", "The gradients are those of the magnetic state, whose order, uneven filling of the orbitals or slight distortion can give a site a gradient or an asymmetry that the structure's symmetry forbids.", "The remaining notes are on the crystal's structure and ground state.", "A partly filled 5f shell has several states in r²SCAN, and a calculation can end in one that is up to 0.1 eV per atom above the lowest, with another gap and another ranking of the magnetic orders.", "The ground state's moments on neptunium are the spins alone, without the orbital moments that spin–orbit coupling brings. The real moments on neptunium, and their order, may be quite different, or they may vanish.", "r²SCAN puts the filled 5f levels of neptunium too high and the empty ones too low, so the real gap may be much wider than r²SCAN's.", "With spin–orbit coupling a gap in r²SCAN+rVV10 is usually too narrow, so it needn't be nearer the real one than the gap without.", "r²SCAN+rVV10 can choose the wrong magnetic order, or give one to a crystal that really has none."], "values": {"sites": {"Np": {"isomer_shift_mm_per_s": 20, "quadrupole_coupling_mm_per_s": null}}}, "structure": {"cell": {"a": 6.995, "b": 12.112, "c": 7.785, "beta": 107.41}, "sites": [["Tl", "2a", 0, 0, 0], ["Tl", "4g", 0, 0.3343, 0], ["Y", "4h", 0, 0.1667, 0.5], ["Np", "2d", 0, 0.5, 0.5], ["S", "4i", 0.2272, 0, 0.7001], ["S", "8j", 0.2368, 0.3302, 0.7013]], "relaxed_in": "r²SCAN+rVV10", "starting_structure": "a calculated one from the Alexandria database"}, "ground_state": {"method": "r²SCAN+rVV10", "program": "dft", "energy_above_hull_meV_per_atom": 4, "magnetic_order": "antiferromagnetic"}, "notes_on_the_results": {"notes": ["At Np the calculation gives a quadrupole coupling eQVzz of +31.88 mm/s, from Vzz = +16.3 at 57° to its shortest bond (to S) and η = 0.07, with Vzz in 10²¹ V/m².", "No quadrupole coupling is given as a value, since the f shell may be partly filled, and this calculation can't be relied on for which of its orbitals are filled.", "No hyperfine field is given, since at Np it usually comes mostly from the 5f electrons' orbital moment, which needs spin–orbit coupling."]}, "run_times": {"this_property": ["r²SCAN+rVV10 single point with electric field gradients (24 atoms, 90 k-points, spin-polarised, 800 eV cutoff): 9.9 min on 16 vCPUs (Intel Xeon)."]}}